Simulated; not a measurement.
{"subject": "Diffusion of one Ag adatom on monolayer WSe₂", "series": ["Adatoms on monolayer WSe₂, in which the adatom changes", "Ag adatoms on free-standing monolayers, in which the monolayer changes"], "substrate": "The cell has W₁₆Se₃₂ and one adatom, in 13.20 × 13.20 Å at 60°, and is 18.8 Å high. The sheet is free-standing, with no atom held, and its unstrained r²SCAN+rVV10 lattice constant is 3.299 Å. The clean slab was relaxed in each semilocal method, also from one random shake, which found nothing lower by over 0.02 eV.", "method": {"r²SCAN+rVV10": "Plane-wave PAW in our DFT code, with a cutoff of 450 eV (the middle of a smooth one), 2 × 2 k-points centred on Γ, Gaussian smearing of 0.01 eV extrapolated to zero, and a dipole correction. Spin is collinear, with a free moment. Each site and saddle is converged to 0.03 eV/Å on DFT's own forces, and each saddle's DFT curvature along its path is negative or nearly zero, unless a doubt says otherwise. Forces had an SCF tolerance of 1e-6 eV an atom, which is looser than the default. Each energy had the default, and the program's search for lower electronic states.", "rev-vdW-DF2": "Converged in the same way at its own lattice constant (+0.2%), with a cutoff of 420 eV. Its points began at r²SCAN+rVV10's, and it had no search of its own for other sites or paths.", "PBEsol": "Converged in the same way at its own lattice constant (-0.9%), with a cutoff of 420 eV. Its points began at r²SCAN+rVV10's, and it had no search of its own for other sites or paths.", "HSE06+D3(BJ)": "Single points on r²SCAN+rVV10's structures, at 420 eV, with the search for lower electronic states. D3 has its published weights, under which its coefficients can jump along a path, so the barriers are HSE06's without it. Only each route's highest saddle was repeated.", "search": "The learned potential PET-MAD-S v1.6.0 and then PET-OMat-S v1.0.0, corrected to this case's 14 r²SCAN+rVV10 points, proposed the structures. From 6 unlike places it found 2 sites and traced 2 paths between sites. Exchange with the surface's atoms isn't covered. Every energy here is DFT's, but which sites a saddle joins, and the stability of each point in other directions, rest on that corrected potential.", "left_out": "The energies have no zero-point or thermal part, and no spin–orbit coupling. The cell is neutral, and the surface has no defects but those named."}, "known_errors": ["Against 87 measured barriers on flat faces, mostly of metals, r²SCAN+rVV10's median error is 26% (0.08 eV), more often too high than too low, which misses our mark of 20%. Between cases that share an adatom or a substrate and differ by over 0.1 eV, it has the right order in 169 of 186 pairs, with a mean error of 47% of the mean difference. The measurements have errors too, and those of different laboratories sometimes differ severalfold. Only 9 of them aren't on metals (Ge(001), Si(001), TiO2(110), graphene), and there the median error is 31% (0.09 eV), or 26% in PBEsol.", "Against 26 measured adsorption energies of metal atoms, nearly all on metals, r²SCAN+rVV10's median error is 26% (0.53 eV; always guessing the measured median gives 15%), and it binds too strongly in 21. That misses our mark of 10%.", "A harder search from other starts, begun on another potential, was made for 10 random cases of this sort. It changed 1 of 8 barriers by over 0.03 eV (+0.03 eV), and 1 more had a value in only one of the searches. Rearranged structures are only met by chance, and it met one over 0.1 eV below the usual search's lowest in none of those cases. In one its lowest site was 0.4 eV (15%) higher.", "In 5 random cases on sheets, a wider cell changed barriers by a mean of 0.01 eV (2% of their mean size) and at most 0.02 eV, and adsorption energies by a mean of 0.03 eV (1% of their mean size) and at most 0.08 eV. In 1 case the larger cell gave no barrier."], "meanings": "An adsorption energy is from the clean slab and the free atom, and is negative where the atom binds. A barrier for hopping is the highest saddle on the lowest route that was found from the adatom's lowest site to a copy of it, less that site's energy. A structure counts as rearranged, and not as a site, if an atom of the slab has left its place, or if the adatom lies over 2 Å below where it would touch the slab from above (by covalent radii).", "energies_eV": {"barrier for hopping, in the easiest direction": {"r²SCAN+rVV10": 0.063, "rev-vdW-DF2": 0.058, "PBEsol": 0.076, "HSE06": 0.041}, "adsorption energy": {"r²SCAN+rVV10": -0.708, "rev-vdW-DF2": -0.588, "PBEsol": -0.694, "HSE06+D3(BJ)": -0.752}}, "agreement_between_methods": ["The barrier for hopping spans 0.035 eV among these 4 methods, or 59% of their mean size.", "The adsorption energy spans 0.164 eV among these 4 methods, or 24% of their mean size.", "They agree on the sign of each energy that more than one of them gives."], "second_code": "r²SCAN+rVV10 single points in VASP, on our DFT code's structures in that functional, at 600 eV and with its own PAW datasets, put the barrier for hopping in the easiest direction at 0.062 eV. That is -0.001 eV (-1%) from our DFT code's, and VASP's largest force on a free atom is 0.02 eV/Å.", "rates_per_second": {"about": "At 25, 100, 250 and 400 °C, for crossing one copy of that saddle from the site that its barrier counts from, by transition-state theory with no tunnelling or recrossing. Every method takes r²SCAN+rVV10's prefactors, which treat the adatom alone, on a held slab, as a quantum harmonic oscillator. The prefactors haven't been checked against measurements, and an error of 0.1 eV in a barrier changes a rate 49-fold at 25 °C and 5.6-fold at 400 °C.", "hopping, in the easiest direction": {"prefactor": "8.8e11, 8.8e11, 8.8e11, 8.8e11 (from vibrations of 1.0, 1.0 and 2.1 THz at the site, and 1.1 and 2.1 THz across the saddle)", "note": "The barrier is under 3 kT from 25 °C in r²SCAN+rVV10, rev-vdW-DF2, PBEsol and HSE06. The motion is then no longer by separate hops, and the rate is only a scale.", "r²SCAN+rVV10": "7.5e10, 1.2e11, 2.2e11, 3.0e11", "rev-vdW-DF2": "9.2e10, 1.4e11, 2.4e11, 3.2e11", "PBEsol": "4.6e10, 8.2e10, 1.6e11, 2.4e11", "HSE06": "1.8e11, 2.4e11, 3.5e11, 4.3e11", "fastest_over_slowest": "3.9, 3, 2.2, 1.8"}}, "routes_in_r²SCAN+rVV10": {"barrier for hopping, in the easiest direction": "Routes of this height span the whole plane. On the corrected potential one of them has 2 moves, of 1.9 and 1.9 Å, and advances by (-1.6, -2.8) Å."}, "sites_and_saddles_in_r²SCAN+rVV10": {"lowest site": {"place": "a hexagon's centre", "nearest_neighbours_A": "3 Se at 2.88", "height_over_the_clean_slab's_outermost_atom_A": 2.17, "most_displaced_atom_of_the_slab": "W, by 0.01 Å", "adatom's_Bader_charge_e": 0.13, "adatom's_Hirshfeld_moment_muB": 0.54, "cell's_moment_muB": 1.0, "highest_filled_and_lowest_empty_level_at_the_sampled_k_points_from_the_vacuum_eV": {"r²SCAN+rVV10": [-4.29, -3.78], "HSE06+D3(BJ)": [-4.2, -3.5]}, "atoms_around_the_adatom_A": "Ag 0.00 0.00 0.00; Se 1.65 -0.95 -2.16; Se -1.65 -0.95 -2.16; Se 0.00 1.91 -2.16; W 0.00 -1.90 -3.82; W 1.65 0.95 -3.82; W -1.65 0.95 -3.82"}, "saddle of the hop": {"energy_over_the_lowest_site_eV": 0.063, "place": "0.7 Å from the site above W", "nearest_neighbours_A": "1 Se at 2.80, 1 Se at 2.81", "height_over_the_clean_slab's_outermost_atom_A": 2.25, "most_displaced_atom_of_the_slab": "Se, by 0.01 Å", "adatom's_Bader_charge_e": 0.1, "adatom's_Hirshfeld_moment_muB": 0.6, "cell's_moment_muB": 1.0, "highest_filled_and_lowest_empty_level_at_the_sampled_k_points_from_the_vacuum_eV": {"r²SCAN+rVV10": [-4.34, -3.78], "HSE06+D3(BJ)": [-4.25, -3.49]}, "adatom's_rough_share_of_the_motion_along_the_path": 0.98, "atoms_around_the_adatom_A": "Ag 0.00 0.00 0.00; Se 1.65 0.23 -2.25; Se -1.66 0.23 -2.25; Se 0.00 -2.63 -2.24; Se 0.00 3.08 -2.25; W 0.00 -0.73 -3.92"}, "other site 1": {"energy_over_the_lowest_site_eV": 0.047, "place": "the site above W", "nearest_neighbours_A": "3 Se at 2.89, 1 W at 3.84", "height_over_the_clean_slab's_outermost_atom_A": 2.17, "most_displaced_atom_of_the_slab": "Se, by 0.01 Å", "adatom's_Bader_charge_e": 0.12, "adatom's_Hirshfeld_moment_muB": 0.58, "cell's_moment_muB": 1.0, "highest_filled_and_lowest_empty_level_at_the_sampled_k_points_from_the_vacuum_eV": {"r²SCAN+rVV10": [-4.32, -3.78]}, "atoms_around_the_adatom_A": "Ag 0.00 0.00 0.00; Se 1.65 0.95 -2.17; Se -1.66 0.95 -2.17; Se 0.00 -1.92 -2.17; W 0.00 -0.01 -3.84; Se 0.00 3.81 -2.17; Se 3.30 -1.91 -2.17; Se -3.31 -1.91 -2.17"}}, "clean_surface": {"band_edges_on_a_Γ_centred_3x3_mesh_from_the_vacuum_eV": {"r²SCAN+rVV10": [-5.35, -3.64], "HSE06+D3(BJ)": [-5.48, -3.44]}, "the_same_at_the_k_points_of_the_adatom's_runs,_which_can_miss_the_edges": {"r²SCAN+rVV10": [-5.51, -3.41], "HSE06+D3(BJ)": [-5.66, -3.18]}}, "free_atom": {"moment_muB": {"r²SCAN+rVV10": 1.0, "rev-vdW-DF2": 1.0, "PBEsol": 1.0, "HSE06+D3(BJ)": 1.0}}, "run_times": ["r²SCAN+rVV10 scan of a sheet's lattice constant in our DFT code (3 atoms): 15 s on 8 vCPUs (AMD EPYC).", "r²SCAN+rVV10 relaxation of a clean slab in our DFT code (48 atoms): 190 s on 16 vCPUs (AMD EPYC).", "search for sites and paths on the learned potential PET-MAD-S v1.6.0 (49 atoms): 52 s on 8 vCPUs (AMD EPYC).", "r²SCAN+rVV10 single points that steer the search in our DFT code, 4 runs (49 atoms): 68 to 146 s each on 16 vCPUs (AMD EPYC, Intel Xeon).", "search for sites and paths on the learned potential PET-OMat-S v1.0.0, corrected to the DFT points so far, 3 runs (49 atoms): 61 to 117 s each on 8 vCPUs (AMD EPYC).", "r²SCAN+rVV10 points that settle a minimum, and its search for lower states, in our DFT code, 2 runs (49 atoms): 152 to 218 s each on 16 vCPUs (AMD EPYC).", "r²SCAN+rVV10 points that settle a saddle, and its search for lower states, in our DFT code (49 atoms): 395 s on 16 vCPUs (Intel Xeon 6975P-C).", "r²SCAN+rVV10 single point of a clean slab, with the search for lower states, in our DFT code (48 atoms): 168 s on 16 vCPUs (AMD EPYC).", "r²SCAN+rVV10 states of a free atom in our DFT code (1 atoms): 28 s on 8 vCPUs (AMD EPYC).", "r²SCAN+rVV10 single point of a clean slab, for its band edges, in our DFT code (48 atoms): 8 s on one H200.", "r²SCAN+rVV10 single points for the adatom's vibrations in our DFT code, 2 runs (49 atoms): 156 to 160 s each on 16 vCPUs (AMD EPYC).", "rev-vdW-DF2 scan of a sheet's lattice constant in our DFT code (3 atoms): 22 s on 8 vCPUs (AMD EPYC).", "rev-vdW-DF2 relaxation of a clean slab in our DFT code, 2 runs (48 atoms): 28 to 226 s each on 16 vCPUs (Intel Xeon).", "rev-vdW-DF2 single point of a clean slab, with the search for lower states, in our DFT code (48 atoms): 161 s on 16 vCPUs (Intel Xeon).", "rev-vdW-DF2 states of a free atom in our DFT code (1 atoms): 23 s on 8 vCPUs (AMD EPYC).", "rev-vdW-DF2 points that settle a minimum, and its search for lower states, in our DFT code, 2 runs (49 atoms): 220 to 343 s each on 16 vCPUs (AMD EPYC, Intel Xeon).", "rev-vdW-DF2 points that settle a saddle, and its search for lower states, in our DFT code (49 atoms): 159 s on 16 vCPUs (AMD EPYC).", "PBEsol scan of a sheet's lattice constant in our DFT code (3 atoms): 18 s on 8 vCPUs (AMD EPYC).", "PBEsol relaxation of a clean slab in our DFT code, 2 runs (48 atoms): 20 to 72 s each on 16 vCPUs (AMD EPYC, Intel Xeon).", "PBEsol single point of a clean slab, with the search for lower states, in our DFT code (48 atoms): 121 s on 16 vCPUs (Intel Xeon).", "PBEsol states of a free atom in our DFT code (1 atoms): 9 s on 8 vCPUs (AMD EPYC).", "PBEsol points that settle a minimum, and its search for lower states, in our DFT code, 2 runs (49 atoms): 87 to 140 s each on 16 vCPUs (AMD EPYC, Intel Xeon).", "PBEsol points that settle a saddle, and its search for lower states, in our DFT code (49 atoms): 146 s on 16 vCPUs (Intel Xeon).", "HSE06+D3(BJ) single point of a clean slab, with the search for lower states, in our DFT code (48 atoms): 1,375 s on 32 vCPUs (AMD EPYC 9755).", "HSE06+D3(BJ) states of a free atom in our DFT code (1 atoms): 20 s on 8 vCPUs (AMD EPYC).", "HSE06+D3(BJ) single point of a clean slab, for its band edges, in our DFT code (48 atoms): 103 s on 32 vCPUs (AMD EPYC 9755).", "HSE06+D3(BJ) single points, with the search for lower states, in our DFT code (49 atoms): 2,603 s on 32 vCPUs (AMD EPYC 9755)."]}